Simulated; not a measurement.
{"formula": "GaAlAs2", "space_group": "P-4m2", "property": "shifts of the vibrations at Γ with pressure", "method": {"name": "harmonic modes at Γ, from force constants by perturbation theory in r²SCAN, in cells with 2% less and more volume, with the shape and atoms relaxed", "program": "The DFT code, with our own scripts for the modes and their slopes", "known_error": "In our tests on 14 insulators without moments, half of 62 measured slopes, all under 10 cm⁻¹ per GPa, were met within 0.4, and nine in ten within 1.1."}, "notes": ["A Grüneisen parameter is −d ln ν/d ln V, and a slope is that times the frequency over the bulk modulus, both at zero pressure and 0 K.", "In our tests, two codes' Grüneisen parameters differed by up to 0.15 for lines above 170 cm⁻¹, and mostly by up to 0.4 for those from 90 to 150, and none under 90 was compared. For a line near 90 cm⁻¹ that pressure softens fast, they were −5.9 and −4.4.", "Polar modes are taken at their transverse frequencies.", "The remaining notes are on the crystal's structure and ground state.", "The gap in r²SCAN is typically 20 to 30% too narrow, by our tests."], "values": {"highest_mode_slope_cm-1_per_GPa": 5.4, "highest_mode_gruneisen_parameter": 1.06, "least_gruneisen_parameter_of_modes_from_50_cm-1": -1.1, "modes": [{"frequency_cm-1": 94, "symmetry": "E", "allowed_in": "Raman and infrared", "gruneisen_parameter": -1.1, "slope_cm-1_per_GPa": -1.4, "kinetic_energy_and_motion": "As 59%, Ga 25%, Al 16%"}, {"frequency_cm-1": 219, "symmetry": "A1", "allowed_in": "Raman", "gruneisen_parameter": 1.17, "slope_cm-1_per_GPa": 3.5, "kinetic_energy_and_motion": "As 100%"}, {"frequency_cm-1": 249, "symmetry": "E", "allowed_in": "Raman and infrared", "gruneisen_parameter": 1.56, "slope_cm-1_per_GPa": 5.2, "kinetic_energy_and_motion": "As 53%, Ga 46%; stretches Ga–As"}, {"frequency_cm-1": 252, "symmetry": "B2", "allowed_in": "Raman and infrared", "gruneisen_parameter": 1.11, "slope_cm-1_per_GPa": 3.8, "kinetic_energy_and_motion": "Ga 71%, As 28%; stretches Ga–As"}, {"frequency_cm-1": 354, "symmetry": "E", "allowed_in": "Raman and infrared", "gruneisen_parameter": 1.32, "slope_cm-1_per_GPa": 6.3, "kinetic_energy_and_motion": "Al 72%, As 27%; stretches Al–As"}, {"frequency_cm-1": 374, "symmetry": "B2", "allowed_in": "Raman and infrared", "gruneisen_parameter": 1.06, "slope_cm-1_per_GPa": 5.4, "kinetic_energy_and_motion": "Al 88%; stretches Al–As"}], "bulk_modulus_GPa": 74, "percent_change_of_axes_for_1_percent_of_volume": {"a": 0.34, "c": 0.33}}, "structure": {"cell": {"a": 4.013, "c": 5.668}, "sites": [["Ga", "1a", 0, 0, 0], ["Al", "1c", 0.5, 0.5, 0.5], ["As", "2g", 0, 0.5, 0.2507]], "relaxed_in": "r²SCAN", "starting_structure": "an ordered model of a disordered alloy, made by putting other elements into a structure from the Materials Project or the Crystallography Open Database and relaxing it with the learned potential PET-OMat"}, "ground_state": {"method": "r²SCAN", "program": "dft", "energy_above_hull_meV_per_atom": 4, "magnetic_order": "none"}, "notes_on_the_results": {"notes": ["A separate calculation of its harmonic spectrum, by frozen waves, found no imaginary mode at its own wavevectors."]}, "run_times": {"this_property": ["r²SCAN relaxation in a fixed cell, 5 runs (4 atoms, 392 k-points): from 9 s (2 steps) to 11 s (3 steps) on 4 vCPUs (AMD EPYC), summing to 49 s.", "r²SCAN DFPT Γ-point phonons with their ground state, 3 runs (4 atoms, 150 k-points): 16 to 19 s each on 4 vCPUs (AMD EPYC), summing to 53 s.", "Together these used 6.8 vCPU-minutes."]}}